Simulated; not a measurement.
{"formula": "Ba8NiAu3", "space_group": "C222", "property": "Bader charges", "method": {"name": "r²SCAN, with Bader's analysis of the density", "program": "our DFT code", "known_error": "In our tests on over 100 crystals, our DFT code's and VASP's mean charges of an element differed by 0.01 e in the median, and by about 0.3 e at most, in perchlorates, where our DFT code's match a calculation with all the electrons."}, "notes": ["A Bader charge is not an oxidation state: in a salt it's usually smaller, and in an alloy it also counts how the atoms share the space.", "Our own script averages the atoms' charges, and gives any maximum of the density on a bond between two like atoms of a non-metal or metalloid to those atoms.", "Electrons between the atoms, as in an electride, count as an atom's unless the density has a maximum there.", "The values leave out spin–orbit coupling."], "structure": {"cell": {"a": 9.223, "b": 13.513, "c": 9.317}, "sites": [["Ba", "4g", 0, 0.2288, 0], ["Ba", "4h", 0, 0.242, 0.5], ["Ba", "8l", 0.2346, 0.0088, 0.2386], ["Ni", "2a", 0, 0, 0], ["Au", "2d", 0, 0, 0.5], ["Au", "4k", 0.25, 0.25, 0.2497]], "relaxed_in": "r²SCAN", "starting_structure": "a calculated one from the Alexandria database"}, "values": {"mean_charges_e": {"Ba": 0.83, "Ni": -1.62, "Au": -1.66}, "mean_basin_volumes_Å3": {"Ba": 48.5, "Ni": 39.6, "Au": 51.0}}, "ground_state": {"method": "r²SCAN", "program": "our DFT code", "energy_above_hull_meV_per_atom": 29, "magnetic_order": "none"}, "run_times": {"this_property": ["Our DFT code, r²SCAN single point with Bader charges (12 atoms, 180 k-points): 38 s on 16 vCPUs (AMD EPYC)."]}}